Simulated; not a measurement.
{"formula": "RuSi4P4", "space_group": "P1", "property": "Bader charges", "method": {"name": "r²SCAN, with Bader's analysis of the density", "program": "our DFT code", "known_error": "In our tests on over 100 crystals, our DFT code's and VASP's mean charges of an element differed by 0.01 e in the median, and by about 0.3 e at most, in perchlorates, where our DFT code's match a calculation with all the electrons."}, "notes": ["Sites are numbered by element in the order of the structure's list, and are given only where an element's atoms differ by 0.05 e or more.", "A Bader charge is not an oxidation state: in a salt it's usually smaller, and in an alloy it also counts how the atoms share the space.", "Our own script averages the atoms' charges, and gives any maximum of the density on a bond between two like atoms of a non-metal or metalloid to those atoms.", "The remaining notes are on the crystal's structure and ground state.", "The gap in r²SCAN is typically 20 to 30% too narrow, by our tests."], "structure": {"cell": {"a": 4.952, "b": 5.652, "c": 6.18, "alpha": 85.5, "beta": 68.25, "gamma": 70.65}, "sites": [["Ru", "1a", 0, 0, 0], ["Si", "1a", 0.2373, 0.3456, 0.4334], ["Si", "1a", 0.3598, 0.5967, 0.8813], ["Si", "1a", 0.6712, 0.777, 0.2267], ["Si", "1a", 0.8451, 0.974, 0.6901], ["P", "1a", 0.1609, 0.0181, 0.3198], ["P", "1a", 0.3424, 0.2296, 0.7593], ["P", "1a", 0.6209, 0.4132, 0.1237], ["P", "1a", 0.7676, 0.6446, 0.5643]], "relaxed_in": "r²SCAN", "starting_structure": "a calculated one from the Materials Project"}, "values": {"mean_charges_e": {"Ru": -0.39, "Si": 1.62, "P": -1.52}, "charges_of_unlike_sites_e": {"Si1": 2.07, "Si2": 1.47, "Si3": 1.44, "Si4": 1.49, "P1": -1.47, "P2": -1.43, "P3": -1.43, "P4": -1.75}, "mean_basin_volumes_Å3": {"Ru": 17.8, "Si": 10.4, "P": 23.0}}, "ground_state": {"method": "r²SCAN", "program": "our DFT code", "energy_above_hull_meV_per_atom": 0, "magnetic_order": "none"}, "run_times": {"this_property": ["Our DFT code, r²SCAN single point with Bader charges (9 atoms, 280 k-points): 6 s on 16 vCPUs (AMD EPYC)."]}}